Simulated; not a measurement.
{"formula": "PdGa", "space_group": "P2_13", "property": "relaxed structure and ground state", "method": {"name": "r²SCAN", "program": "VASP 6.6.1", "in_general": "The crystal is relaxed with density functional theory in VASP, a plane-wave PAW code, using r²SCAN, a meta-GGA functional, with spin. DFT starts from a learned potential's guess (PET-MAD or PET-OMat) where that lies near the starting structure, and from the starting structure too where the guess goes far. A few collinear magnetic orders are tried wherever a moment survives, and the relaxation keeps the starting symmetry unless such an order lowers it. All this is at 0 K, for perfectly ordered crystals, without zero-point energy, spin–orbit coupling, a Hubbard U or long-range dispersion forces. VASP gives the energies, forces and stresses, and our own optimiser moves the atoms and the cell, with the stress corrected for the finite cutoff."}, "values": {"volume_Å3_per_atom": 14.78, "density_g_per_cm3": 9.89, "formation_energy_eV_per_atom": -0.654, "cohesive_energy_eV_per_atom": 4.12, "band_gap_eV": 0.0, "magnetic_order": "none"}, "structure": {"cell": {"a": 4.909}, "sites": [["Pd", "4a", 0.3583, 0.3583, 0.3583], ["Ga", "4a", 0.6574, 0.6574, 0.6574]], "relaxed_in": "r²SCAN", "starting_structure": "a measured one from the Crystallography Open Database", "before_relaxation": {"space_group": "P2_13", "cell": {"a": 4.897}, "sites": [["Pd", "4a", 0.3576, 0.3576, 0.3576], ["Ga", "4a", 0.657, 0.657, 0.657]]}}, "measured": ["Measured at 295 K: a = 4.897 Å (Armbrüster et al., Zeitschrift für Kristallographie - New Crystal Structures 225, 617, 2010; COD 8103055). The relaxed volume is 0.7% larger. In the measured cell, the relaxed fractional coordinates put every atom within 0.01 Å of its measured place."], "notes_on_the_results": {"notes": ["Relaxed PdGa: space group P2_13, 8 atoms in the primitive cell, 14.78 Å³ per atom, 9.89 g/cm³", "Neighbours: Pd has 7 Ga (1 at 2.54, 3 at 2.58 and 3 at 2.72 Å) and 6 Pd at 3.01 Å. Ga has 7 Pd (1 at 2.54, 3 at 2.58 and 3 at 2.72 Å) and 6 Ga at 3.04 Å.", "Formation energy: −0.654 eV per atom, from fcc Pd (space group Fm-3m, ferromagnetic in r²SCAN, unlike the real metal; the moments lower it by about 10 meV per atom) and α-Ga (space group Cmce).", "Cohesive energy: 4.12 eV per atom, from free atoms. The elements' own are Pd 4.09, Ga 2.84. These all leave out spin–orbit coupling, which usually lowers a free atom's energy more than a bound one's, and so would probably lower the crystal's cohesive energy by up to about 0.04 eV per atom.", "Magnetism: no moments. No lower state came from starting with parallel spins.", "Band gap (r²SCAN): none, so it is a metal. Its electrons could fill whole bands, but these overlap the next by at least 1.58 eV. The density of states at the Fermi level, averaged over about 0.1 eV, is 0.26 per eV per atom."]}, "run_times": {"this_calculation": ["VASP, r²SCAN single point, 4 runs (8 atoms): from 1.8 min (54 k-points, spin-polarised, light settings) to 5.1 min (432 k-points) on 4 vCPUs (AMD EPYC), summing to 13 min.", "The learned potential PET-OMat, finite-difference Hessian to precondition DFT's relaxation (8 atoms): 11 s on 4 vCPUs (AMD EPYC).", "VASP, r²SCAN relaxation (8 atoms, 250 k-points, 4 steps): 3.8 min on 16 vCPUs (AMD EPYC).", "VASP, r²SCAN single point with band energies (8 atoms, 432 k-points, bands at 69 k-points): 2.9 min on 16 vCPUs (AMD EPYC).", "Together these used 2.7 vCPU-hours."]}}